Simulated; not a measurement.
{"formula": "PtAu2Bi4", "space_group": "Cmmm", "property": "orbital make-up of the electronic states", "method": {"name": "r²SCAN+rVV10, with Löwdin's projections of the states", "program": "our DFT code", "known_error": "In our tests on 61 crystals, our DFT code and VASP agreed within 0.05 eV on a centre and 1 point on a share nine times in ten, but another choice of orbitals often changes a share by 10 to 60% of itself, and typically moves a centre by 0.1 eV, or by 0.3 for an early metal's d and 0.7 for a metal's p."}, "notes": ["Our DFT code projects the states on free atoms' orbitals, made orthogonal by Löwdin's method, and our own script averages over energy, so counts and shares are approximate.", "A shell's centre is the mean energy of the middle 80% of its filled states, over all its element's atoms, and its marks are the means around their 10% and 90% points. Its count includes its share of the bonds, so a formally empty shell has one too.", "Energies are from the Fermi level, and states are counted down to −12 eV, or −17 for Bi 6s and Bi 6p. A shell may have gaps between its marks, so its centre is a mean and needn't be a level. Weight in a distant band can pull a mark far out, and the centre too.", "Densities of states are of both spins, and are converged to about 5%, except beside narrow peaks and in dips. Those at the Fermi level are averaged over about 0.1 eV, so beside a steep edge they take in its tail.", "The rest of the states lies in shells that aren't named, such as most elements' outer s, or in no orbital, as between the atoms. Most metals' empty p shells aren't projected on, so their neighbours' counts and shares take in part of that weight.", "These states are calculated without spin–orbit coupling, which would split Au 5d, Bi 6p and Pt 5d."], "values": {"filled_shells": {"Pt 5d": {"electrons_per_atom": 9.1, "centre_eV": -3.39, "lower_mark_eV": -4.8, "upper_mark_eV": -1.9}, "Au 5d": {"electrons_per_atom": 9.6, "centre_eV": -4.78, "lower_mark_eV": -6.1, "upper_mark_eV": -3.2}, "Bi 6s": {"electrons_per_atom": 1.9, "centre_eV": -11.03, "lower_mark_eV": -12.8, "upper_mark_eV": -4.2}, "Bi 6p": {"electrons_per_atom": 3.1, "centre_eV": -3.43, "lower_mark_eV": -7.0, "upper_mark_eV": -0.7}}, "states_at_the_fermi_level_per_eV_per_atom": 0.43, "mean_states_per_eV_per_atom_in_ranges_from_the_fermi_level": {"−1.5 to 0 eV": 0.45, "−0.3 to 0 eV": 0.46, "0 to 0.3 eV": 0.44, "0 to 1.5 eV": 0.38}, "shares_at_the_fermi_level_percent": {"Bi 6p": 68, "Pt 5d": 11, "Au 5d": 7, "Bi 6s": 5, "the rest": 10}, "states_at_the_fermi_level_per_eV_per_atom_of_its_element": {"Pt 5d": 0.33, "Au 5d": 0.1, "Bi 6s": 0.036, "Bi 6p": 0.51}}, "structure": {"cell": {"a": 4.794, "b": 15.796, "c": 4.995}, "sites": [["Pt", "2a", 0, 0, 0], ["Au", "4j", 0, 0.2932, 0.5], ["Bi", "4i", 0, 0.394, 0], ["Bi", "4j", 0, 0.1053, 0.5]], "relaxed_in": "r²SCAN+rVV10", "starting_structure": "a calculated one from the Alexandria database"}, "ground_state": {"method": "r²SCAN+rVV10", "program": "our DFT code", "energy_above_hull_meV_per_atom": 115, "magnetic_order": "none"}, "notes_on_the_results": {"notes": ["Within 1.5 eV of the Fermi level the density of states, per eV and atom and averaged over about 0.1 eV, is highest (0.62) at −1.30 eV. Within 1.5 eV of the Fermi level it is lowest (0.30) at the upper end of that range."]}, "run_times": {"this_property": ["Our DFT code, r²SCAN+rVV10 single point with density of states (7 atoms, 448 k-points, 2,548-point k-mesh for the density of states): 39 s on 16 vCPUs (Intel Xeon)."]}}